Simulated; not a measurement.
{"material": "amorphous La₅₄Si₃₉Ta₇ oxynitride with 14% N", "family": "silicate, aluminate and oxynitride glasses", "design": {"Al": 0, "Mg": 0, "Sr": 0, "La": 54, "Y": 0, "Sc": 0, "Ta": 7, "Ti": 0, "nitrogen": 14}, "nominal_atomic_percent": {"La": 20.38, "Si": 14.72, "Ta": 2.64, "O": 53.54, "N": 8.72}, "method": "A learned potential (a NEP fitted to r²SCAN) cooled 16 melts of about 401 atoms from 3625 K at 7 K/ps in LAMMPS. Anions were kept from pairing in the melts, and any percentage of N in the name is of the anions. The densities and neighbours are the potential's, at 300 K, over the 16 that stayed amorphous. The mean coordination counts the anions around a cation, which lie within 3.2 Å of La, 2.1 Å of Si and 2.6 Å of Ta, or 0.1 Å more for nitrogen. The neighbours are counted in the same way. The rest are means over small cells, which the potential quenched faster. r²SCAN in the DFT code relaxed the atoms without spin, in a cell whose volume the potential had set, and HSE06 was run on the result. A gap lies between a cell's highest filled and lowest empty levels at Γ, so tail and defect states count. The formation energy is from the elements' crystals and O₂ and N₂ molecules, with no correction. The quench is many orders of magnitude faster than any real melt's, and the glass has no hydrogen or pores, so a deposited film may be denser or lighter. This composition may crystallise, unmix or lose nitrogen when it is really melted.", "check_against_measurements": {"summary": "This method's density was compared with 56 measurements on bulk silicate, aluminate and oxynitride glasses, of which 23 were new after the potential's last refit. It was 4% low on average and 11% low at worst, in the only glass with Ta, and a change between two glasses was off by 3.7% (root mean square). Only one glass had Ti, and every one with nitrogen also had Mg, Sr, Sc, Y or La. The number density is the same quantity over the known mean mass, so it has the same errors. No deposited film was compared, and nor was any gap, formation energy or coordination number.", "properties": {"density": {"bar": "met", "least_change_taken_as_resolved": "8%"}, "number density": {"bar": "met", "least_change_taken_as_resolved": "8%"}}}, "density_g_per_cm3": {"mean": 5.254, "standard_error": 0.013}, "atoms_per_nm3": {"mean": 67.296, "standard_error": 0.153}, "mean_coordination": {"mean": 5.891, "standard_error": 0.017}, "formation_energy_ev_per_atom": {"mean": -3.111, "standard_error": 0.013}, "r2scan_gap_ev": {"mean": 3.714, "standard_error": 0.093}, "hse06_gap_ev": {"mean": 4.677, "standard_error": 0.1}, "each_glass_density_g_per_cm3": [5.284, 5.161, 5.243, 5.259, 5.311, 5.263, 5.243, 5.194, 5.341, 5.236, 5.231, 5.281, 5.345, 5.21, 5.185, 5.275], "neighbours": {"La": {"O": {"number": 6.5, "distance_angstrom": 2.571}, "N": {"number": 0.812, "distance_angstrom": 2.711}}, "Si": {"O": {"number": 3.066, "distance_angstrom": 1.647}, "N": {"number": 0.935, "distance_angstrom": 1.711}}, "Ta": {"O": {"number": 4.006, "distance_angstrom": 2.02}, "N": {"number": 1.453, "distance_angstrom": 2.001}}}, "small_cells": {"asked": 6, "relaxed": 6, "with_hse06": 6, "whose_relaxation_ended_early": 0, "with_crystalline_order": 0}, "run_times": ["a learned potential's quench at 7 K/ps in LAMMPS, 4 melts to a run, 4 runs (397 to 403 atoms): 2,336 to 5,175 s each on 4 vCPUs (AMD EPYC, Intel Xeon).", "a learned potential's quench of 6 small cells in LAMMPS (82 atoms): 325 s on 4 vCPUs (AMD EPYC).", "r²SCAN relaxation, 6 runs (77 to 82 atoms): 49 to 181 s each on 16 vCPUs (AMD EPYC, Intel Xeon).", "r²SCAN single point, 6 runs (77 to 82 atoms): 7 to 15 s each on 16 vCPUs (AMD EPYC, Intel Xeon).", "HSE06 single point, 6 runs (77 to 82 atoms): 20 to 42 s each on 16 vCPUs (AMD EPYC, Intel Xeon)."]}